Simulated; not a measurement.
{"formula": "CoIrCuGe", "space_group": "F-43m", "property": "magnetic ordering temperature, exchange couplings and magnons", "method": {"name": "r²SCAN linear response, with a classical Monte Carlo", "program": "The DFT code and UppASD 6.0.2"}, "notes": ["The spins are turned slightly, with all the electrons free to relax, and the energy is mapped on E = −Σ J e·e over pairs of unit vectors, so a positive J favours parallel spins.", "The Curie–Weiss temperature is much rougher than an ordering temperature, and can have the wrong sign where couplings compete.", "A coupling's neighbours are the number of such pairs that an atom of its first site has, on average.", "The values leave out spin–orbit coupling.", "The remaining notes are on the crystal's structure and ground state.", "r²SCAN puts the magnetic metals Cr, Fe and Co too low in energy beside many of their compounds, so one that has been made can seem unstable, most of all where that element is among its competing phases.", "r²SCAN can give a metal moments that are too large, or that the real one lacks, and can choose the wrong order."], "caution": "Some of these results are doubtful; see the notes after them.", "structure": {"cell": {"a": 5.871}, "sites": [["Co", "4a", 0, 0, 0], ["Ir", "4b", 0.5, 0.5, 0.5], ["Cu", "4c", 0.25, 0.25, 0.25], ["Ge", "4d", 0.75, 0.75, 0.75]], "relaxed_in": "r²SCAN", "starting_structure": "a calculated one from the Open Quantum Materials Database"}, "values": {"neel_temperature_K": 258, "mean_field_temperature_K": 351, "curie_weiss_temperature_K": -479, "model_keeps_the_order": true, "magnon_bandwidth_meV": 180, "fastest_magnon_speed_km_per_s": 110, "mean_spins_with_what_they_induce_μB": {"Co": 1.23}, "chief_couplings": [{"pair": "Co–Co", "distance_Å": 4.15, "neighbours": 6, "spins": "opposed", "J_meV": -2.8}, {"pair": "Co–Co", "distance_Å": 4.15, "neighbours": 6, "spins": "parallel", "J_meV": -1.5}, {"pair": "Co–Co", "distance_Å": 5.87, "neighbours": 6, "spins": "opposed", "J_meV": -14.6}, {"pair": "Co–Co", "distance_Å": 7.19, "neighbours": 6, "spins": "parallel", "J_meV": -1.4}, {"pair": "Co–Co", "distance_Å": 7.19, "neighbours": 18, "spins": "67% opposed", "J_meV": 0.2}, {"pair": "Co–Co", "distance_Å": 8.3, "neighbours": 6, "spins": "parallel", "J_meV": 1.1}, {"pair": "Co–Co", "distance_Å": 8.3, "neighbours": 6, "spins": "parallel", "J_meV": 0.0}, {"pair": "Co–Co", "distance_Å": 9.28, "neighbours": 12, "spins": "parallel", "J_meV": 0.28}, {"pair": "Co–Co", "distance_Å": 9.28, "neighbours": 12, "spins": "opposed", "J_meV": 0.16}, {"pair": "Co–Co", "distance_Å": 10.98, "neighbours": 24, "spins": "half opposed", "J_meV": -0.35}, {"pair": "Co–Co", "distance_Å": 10.98, "neighbours": 24, "spins": "half opposed", "J_meV": -0.13}, {"pair": "Co–Co", "distance_Å": 11.74, "neighbours": 6, "spins": "parallel", "J_meV": -1.0}]}, "ground_state": {"method": "r²SCAN", "program": "dft", "energy_above_hull_meV_per_atom": 117, "magnetic_order": "antiferromagnetic"}, "notes_on_the_results": {"notes": ["In this calculation it is a metal.", "All of one atom's couplings add up to: Co +96.0 meV. In such a sum each counts as positive where it favours this order. The model fades them out between 12 and 24 Å, and each sum is of the faded ones, though the chief couplings are given whole. Pairs that the crystal's symmetry relates have different couplings in this order, which no Heisenberg model on a rigid lattice would give. The couplings are therefore averaged for all but the magnons, and then add up to: Co +90.6 meV. In the model, parallel spins lie 107 meV per spin above this order, with the structure held.", "In the model this order is stable against every small turn, so no spiral, canting or other order lies lower.", "The magnons are from linear spin-wave theory without anisotropy. The long waves' speed in the slowest direction couldn't be settled. The higher magnons would be broadened by the electrons' spin flips.", "The response is on a k-mesh of 864 points, with a smearing of 0.1 eV.", "A metal's distant couplings converge slowly. In our test on 142 metals of up to 16 atoms, by the force theorem, a k-mesh 1.5 times as fine, with the couplings faded out by 36 Å, changed the mean-field temperature by a median 1%. It changed those stiffnesses and magnon speeds that we would give as values by a median 3%, and one in ten by over 14%, and it reversed the order's stability against small turns in 9 of the metals."]}, "run_times": {"this_property": ["r²SCAN single point (8 atoms, 196 k-points, spin-polarised, light settings): 13 s on 4 vCPUs (Intel Xeon).", "r²SCAN single point with exchange couplings (8 atoms, 864 k-points, spin-polarised): 11 min on 8 vCPUs (Intel Xeon).", "UppASD, classical Heisenberg Monte Carlo temperature scan with the model's ground state and spin waves (2 spins and 1,156 couplings per cell, supercells of some thousands of spins): 3.7 min on 4 vCPUs (Intel Xeon).", "Together these used 1.7 vCPU-hours."]}}